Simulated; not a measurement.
{"formula": "RbBaVSe4", "space_group": "P2_1/m", "property": "relaxed structure and formation energy", "method": {"name": "r²SCAN+rVV10", "program": "dft"}, "notes": ["A learned potential took the relaxation's first steps, and DFT finished it. No distortion of lower symmetry was looked for, except any that an order of spins or orbitals brings, so the crystal may be unstable against one.", "The hull is built from a list of measured and predicted phases of these elements, in the same method. Most of those were relaxed by a learned potential and then loosely by DFT, which in a few left the potential's cell as it was.", "In our tests the cohesive energies of 22 transition metals missed by 0.4 eV per atom on average, and a compound carries its elements' errors in proportion.", "A label such as Se1 counts that element's sites, in the structure's order.", "The formation energy is relative to bcc Rb, bcc Ba, bcc V and trigonal Se.", "The gap in r²SCAN+rVV10 is typically 20 to 30% too narrow, by our tests."], "caution": "Some of these results are doubtful; see the notes after them.", "values": {"formation_energy_eV_per_atom": -1.47, "energy_above_hull_meV_per_atom": 0, "cohesive_energy_eV_per_atom": 4.16, "band_gap_eV": 1.28, "gap_is_direct": false, "least_direct_gap_eV": 1.38, "density_g_per_cm3": 4.49, "volume_Å3_per_atom": 31.17, "magnetic_order": "none", "dimensions_of_bonding": 3, "is_polar": false, "nearest_neighbours_Å": {"V–Se": 2.26, "Ba–Se": 3.26, "Rb–Se": 3.52}, "neighbours": {"Rb": "8 Se at 3.52 to 3.62 Å", "Ba": "9 Se at 3.26 to 3.65 Å", "V": "4 Se (3 at 2.26 and 1 at 2.31 Å) [VSe₄ tetrahedron, angles 106 to 113°]", "Se1": "1 V at 2.31 Å, 4 Ba (1 at 3.29, 2 at 3.60 and 1 at 3.65 Å) and 1 Rb at 3.56 Å", "Se2": "1 V at 2.26 Å, 1 Ba at 3.26 Å and 3 Rb (1 at 3.52 and 2 at 3.57 Å)", "Se3": "1 V at 2.26 Å, 2 Ba at 3.33 and 3.48 Å and 2 Rb at 3.55 and 3.62 Å"}, "shortest_distances_of_other_pairs_Å": {"Ba–V": 3.67}, "lowest_mixture_of_other_formulas": [{"formula": "Rb3VSe4", "space_group": "Pnma", "share_of_atoms": 0.381, "formation_energy_eV_per_atom": -1.274, "structure_is_from": "Alexandria"}, {"formula": "V5Se8", "space_group": "C2/m", "share_of_atoms": 0.248, "formation_energy_eV_per_atom": -0.987, "structure_is_from": "the Materials Project"}, {"formula": "BaSe", "space_group": "Fm-3m", "share_of_atoms": 0.2, "formation_energy_eV_per_atom": -2.395, "structure_is_from": "the Materials Project"}, {"formula": "BaSe3", "space_group": "P-42_1m", "share_of_atoms": 0.171, "formation_energy_eV_per_atom": -1.266, "structure_is_from": "the Materials Project"}], "energy_above_that_mixture_meV_per_atom": -44}, "structure": {"cell": {"a": 6.827, "b": 7.008, "c": 9.674, "beta": 109.51}, "sites": [["Rb", "2e", 0.172, 0.25, 0.4086], ["Ba", "2e", 0.2828, 0.25, 0.9693], ["V", "2e", 0.6741, 0.25, 0.786], ["Se", "2e", 0.8409, 0.25, 0.0361], ["Se", "2e", 0.8981, 0.25, 0.6593], ["Se", "4f", 0.4626, 0.5067, 0.7281]], "relaxed_in": "r²SCAN+rVV10", "before_relaxation": {"source": "a calculated one from the Alexandria database", "space_group": "P2_1/m", "cell": {"a": 7.196, "b": 7.124, "c": 9.797, "beta": 107.64}, "sites": [["Rb", "2e", 0.2073, 0.25, 0.4258], ["Ba", "2e", 0.2704, 0.25, 0.9601], ["V", "2e", 0.6896, 0.25, 0.8001], ["Se", "2e", 0.8535, 0.25, 0.0422], ["Se", "2e", 0.8972, 0.25, 0.6636], ["Se", "4f", 0.4869, 0.5053, 0.7484]]}}, "notes_on_the_results": {"notes": ["Through its 9 Se, Ba shares faces with 2 Ba and 1 V, edges with 2 Ba and 3 V, and corners with 4 Ba. Through its 4 Se, V shares a face with 1 Ba, and edges with 3 Ba. That count leaves out Rb.", "Another structure of this formula, one from OQMD in space group Pnma, lies 3 meV per atom below the crystal, which counts as a tie, and has nearly the same volume.", "No moments survive from a start with parallel spins.", "The band gap is indirect, from the zone-boundary point k = (0.5, 0, 0) to Γ. The least direct gap lies at a point near k = (0.3, 0, −0.08). Here k is in the reciprocal axes of the conventional cell."], "on_the_method": {"known_error": "On compounds with a large volume per atom in our tests, it missed measured formation enthalpies by 0.06 eV per atom and volumes by 1.7% on average. Its competing phases and elements may have used any of our builds. Put on one zero, their energies agreed within 0.13 meV per atom in nine of ten, but about one magnetic run in fifty ended in another state."}}, "run_times": {"relaxation_and_ground_state": ["The learned potential PET-OMat, first guess at the structure, which DFT may not use (14 atoms): 13 s on 4 vCPUs (Intel Xeon).", "r²SCAN+rVV10 single point (14 atoms, 24 k-points, spin-polarised): 16 s on 4 vCPUs (AMD EPYC).", "r²SCAN+rVV10 single point (14 atoms, 90 k-points): 20 s on 16 vCPUs (Intel Xeon).", "r²SCAN+rVV10 relaxation (14 atoms, 24 k-points, 6 steps): 18 s on 16 vCPUs (Intel Xeon).", "r²SCAN+rVV10 single point with band energies, 2 runs (14 atoms, 24 k-points): 7 s (bands at 32 k-points) and 28 s (bands at 76 k-points) on 16 vCPUs.", "Together these used 21 vCPU-minutes."]}}